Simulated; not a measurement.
{"formula": "MnNbVO6", "space_group": "Cm", "property": "phonon spectrum", "method": {"name": "harmonic phonons by finite displacements in r²SCAN+U", "program": "The DFT code for the forces and phonopy 4.13 for the interpolation, with our own scripts for the force constants and sums", "known_error": "In our tests of r²SCAN on magnetic insulators, mostly with a U, the highest optical frequency at Γ, without any longitudinal shift, was typically 1% from the measured one and at worst 35% (17 crystals), and the entropy, which lacks the spins' part, up to 22% too low (4)."}, "notes": ["The force constants are from frozen waves at 6 distinct wavevectors, on a superlattice that is at least 7 Å across.", "The LO–TO splitting is from Born charges and ε∞ found by perturbation theory with PBEsol+U, on the crystal as relaxed in PBEsol+U, with a U of 3.9 eV on Mn and 2.4 eV on V, so the longitudinal modes and the highest frequency are less sure than the rest.", "The optical frequencies at Γ are without the shift of the longitudinal modes.", "The sums over the modes are given whether or not the crystal survives to each temperature, and leave out anharmonicity, thermal expansion and the spins' part.", "An instability between the calculated wavevectors could be missed, as could a weak one to a uniform strain.", "The Debye temperature is that of a Debye spectrum with the same mean frequency, and can lie far from the usual one, which rests on the sound waves.", "The dispersion's lines are in the reciprocal axes of the conventional cell, and run from Γ up to the wave that doubles the primitive cell. A point with * is interpolated, which is least sure for the lowest branches, and can make a real mode imaginary. At ζ = 0 the longitudinal modes have their shift for that direction. On a superlattice under 10 Å across, a low mode with * can be off by half or more, as one was in our test of HfVGe. Here the interpolation may well make the lowest modes too soft.", "Wavevectors q are in the reciprocal axes of the conventional cell.", "The remaining notes are on the crystal's structure and ground state.", "In our tests on oxides of divalent Mn or Ni, the gap in r²SCAN with a U was mostly too narrow, by up to 1.8 eV.", "r²SCAN+U can choose the wrong magnetic order, or give one to a crystal that really has none."], "caution": "Some of these results are doubtful; see the notes after them.", "structure": {"cell": {"a": 9.576, "b": 3.645, "c": 6.77, "beta": 114.39}, "sites": [["Mn", "2a", 0, 0, 0], ["Nb", "2a", 0.1835, 0, 0.6362], ["V", "2a", 0.8145, 0, 0.3481], ["O", "2a", 0.0184, 0, 0.7059], ["O", "2a", 0.3053, 0, 0.4169], ["O", "2a", 0.3506, 0, 0.8943], ["O", "2a", 0.663, 0, 0.1104], ["O", "2a", 0.6942, 0, 0.5458], ["O", "2a", 0.9713, 0, 0.2912]], "relaxed_in": "r²SCAN+U (U = 1.7 eV on Mn and 1 eV on V)", "starting_structure": "a calculated one from the Open Quantum Materials Database"}, "values": {"has_imaginary_modes": false, "highest_frequency_cm-1": 906, "optical_frequencies_at_gamma_cm-1": [99, 121, 143, 166, 196, 219, 228, 250, 256, 262, 277, 300, 304, 333, 399, 439, 483, 489, 521, 717, 726, 780, 816, 862], "highest_longitudinal_frequency_at_gamma_cm-1": 906, "frequencies_at_zone_boundary_cm-1": {"q = (0, 0, 1/2)": [59, 83, 85, 100, 108, 125, 163, 205, 229, 239, 251, 256, 266, 276, 288, 315, 318, 401, 457, 483, 501, 558, 720, 726, 793, 859, 884], "q = (1, 0, 1/2)": [73, 96, 104, 129, 130, 142, 161, 192, 212, 227, 239, 240, 265, 275, 302, 302, 339, 382, 469, 480, 488, 531, 726, 782, 798, 862, 891], "q = (1, 0, 0)": [78, 82, 91, 100, 132, 133, 172, 180, 217, 218, 244, 258, 269, 289, 291, 320, 339, 414, 471, 476, 480, 509, 726, 741, 794, 878, 904], "q = (1/2, 1/2, 1/2)": [99, 119, 130, 144, 161, 168, 179, 199, 219, 232, 240, 262, 319, 330, 347, 376, 389, 413, 442, 459, 468, 693, 721, 746, 808, 860, 897], "q = (1/2, 1/2, 0)": [101, 117, 121, 137, 158, 167, 181, 191, 206, 236, 249, 293, 315, 333, 358, 372, 398, 410, 434, 450, 468, 683, 726, 759, 808, 860, 895]}, "dispersion_cm-1": {"(ζ, 0, 0)": {"ζ = 0": [0, 0, 0, 99, 121, 160, 178, 219, 228, 240, 251, 256, 262, 284, 300, 325, 351, 400, 441, 483, 489, 521, 726, 754, 816, 856, 906], "ζ = 1/2*": [58, 68, 94, 113, 126, 127, 169, 203, 216, 228, 250, 252, 267, 288, 295, 315, 358, 404, 451, 480, 482, 513, 726, 749, 805, 868, 906], "ζ = 1": [78, 82, 91, 100, 132, 133, 172, 180, 217, 218, 244, 258, 269, 289, 291, 320, 339, 414, 471, 476, 480, 509, 726, 741, 794, 878, 904]}, "(0, ζ, 0)": {"ζ = 0": [0, 0, 0, 99, 143, 155, 166, 196, 219, 241, 250, 259, 277, 299, 304, 333, 345, 399, 439, 489, 521, 664, 717, 780, 816, 826, 862], "ζ = 1/2*": [111, 116, 123, 135, 156, 164, 183, 195, 206, 229, 249, 290, 316, 326, 363, 372, 395, 412, 439, 449, 470, 689, 724, 749, 809, 862, 896], "ζ = 1": [78, 82, 91, 100, 132, 133, 172, 180, 217, 218, 244, 258, 269, 289, 291, 320, 339, 414, 471, 476, 480, 509, 726, 741, 794, 878, 904]}, "(0, 0, ζ)": {"ζ = 0": [0, 0, 0, 99, 121, 161, 170, 198, 219, 228, 253, 256, 262, 280, 300, 308, 347, 411, 441, 483, 501, 554, 726, 731, 784, 854, 887], "ζ = 1/4*": [38, 47, 69, 94, 123, 139, 166, 206, 219, 233, 253, 260, 264, 280, 295, 303, 338, 405, 450, 483, 501, 556, 725, 726, 789, 857, 886], "ζ = 1/2": [59, 83, 85, 100, 108, 125, 163, 205, 229, 239, 251, 256, 266, 276, 288, 315, 318, 401, 457, 483, 501, 558, 720, 726, 793, 859, 884]}}, "density_of_states": {"bin_width_cm-1": 50, "percent_of_modes": [1, 5, 11, 12, 12, 9, 9, 7, 5, 8, 1, 1, 1, 2, 5, 3, 3, 7, 0]}, "mean_frequency_cm-1": 376, "mean_frequency_by_element_cm-1": {"Mn": 161, "Nb": 266, "V": 354, "O": 434}, "debye_temperature_of_the_mean_frequency_K": 721, "widest_gap_cm-1": 16, "branch_groups": [{"branches": 18, "range_cm-1": [0, 419], "kinetic_energy_percent": {"O": 58, "Mn": 16, "Nb": 14, "V": 12}}, {"branches": 4, "range_cm-1": [430, 701], "kinetic_energy_percent": {"O": 81, "V": 11}}, {"branches": 3, "range_cm-1": [717, 818], "kinetic_energy_percent": {"O": 85}}, {"branches": 2, "range_cm-1": [826, 906], "kinetic_energy_percent": {"O": 85, "V": 12}}], "zero_point_energy_meV_per_atom": 69.9, "vibrational_free_energy_meV_per_atom": {"50 K": 70, "100 K": 68, "200 K": 59, "298 K": 43, "600 K": -43, "1000 K": -212}, "vibrational_entropy_J_per_K_mol_atoms": {"50 K": 1.2, "100 K": 4.7, "200 K": 12.7, "298 K": 19.5, "600 K": 34.2, "1000 K": 46.2}, "isochoric_heat_capacity_J_per_K_mol_atoms": {"50 K": 2.8, "100 K": 8.1, "200 K": 15.0, "298 K": 18.7, "600 K": 22.8, "1000 K": 24.1}, "isochoric_specific_heat_at_298_K_J_per_g_K": 0.57, "mean_on_site_force_constant_N_per_m": {"Mn": 109, "Nb": 609, "V": 551, "O": 232}, "rms_displacement_along_one_axis_at_298_K_Å": null, "rms_displacement_along_one_axis_at_0_K_Å": null, "rms_displacement_by_axis_at_298_K_Å": null}, "ground_state": {"method": "r²SCAN+U", "program": "dft", "energy_above_hull_meV_per_atom": 36, "magnetic_order": "antiferromagnetic"}, "notes_on_the_results": {"notes": ["No mode is imaginary at the wavevectors that were calculated. Between them the interpolation dips to 7i cm⁻¹ in a few modes, which is probably its own error.", "The zone's boundary is listed only where a wave doubles the cell. The softest mode there has 40% of its kinetic energy on Nb, 29% on O and 25% on V, and moves the atoms mostly along b.", "The displacements are unsettled and may be far off, and the sums at 50 to 200 K are less sure than the rest, since they rest on the longest waves, which the interpolation makes too soft.", "The forces are those of its calculated antiferromagnetic order at 0 K."]}, "run_times": {"this_property": ["r²SCAN+U single point, 145 runs (spin-polarised): from 9 s (18 atoms, 120 k-points) to 99 s (36 atoms, 60 k-points) on 16 vCPUs, summing to 85 min.", "PBEsol+U single point (18 atoms, 54 k-points, spin-polarised): 25 s on 4 vCPUs (Intel Xeon).", "PBEsol+U single point (18 atoms, 200 k-points, spin-polarised): 21 s on 16 vCPUs (Intel Xeon).", "PBEsol+U relaxation (18 atoms, 54 k-points, spin-polarised, 7 steps): 9 s on 16 vCPUs (AMD EPYC).", "PBEsol+U single point with band energies, 3 runs (18 atoms, 200 k-points, spin-polarised): from 14 s (bands at 46 k-points) to 46 s (bands at 30 k-points) on 16 vCPUs, summing to 83 s.", "PBEsol+U DFPT permittivity and Born charges with their ground state (18 atoms, 80 k-points, further k-points of its own for the field's response, spin-polarised): 2.3 min on 16 vCPUs (Intel Xeon).", "phonopy, phonon spectrum and thermal properties from given force constants (9 atoms): 4 s on 4 vCPUs (AMD EPYC).", "phonopy, phonon density of states from given force constants (9 atoms): 3 s on 4 vCPUs (AMD EPYC).", "phonopy, phonon dispersion from given force constants (9 atoms): 2 s on 4 vCPUs (AMD EPYC).", "Together these used 24 vCPU-hours."]}}